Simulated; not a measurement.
{"formula": "Hf", "space_group": "P6_3/mmc", "property": "electron–phonon coupling and superconductivity", "method": {"name": "Harmonic phonons and their coupling to the electrons by linear response in PBEsol, with spin–orbit coupling, and then the isotropic Eliashberg equations, with an assumed μ* of 0.13, the conventional value (arXiv:cond-mat/9604124), which we take at the phonons' root mean square energy", "program": "dft", "known_error": "In our tests on 11 heavy superconductors it gave 0.4 to 3.4 times the measured transition temperatures, and typically 0.8 times."}, "notes": ["The mesh of phonons stands for a supercell 13 Å wide. The electrons' smearing of 0.4 eV, with which the phonons were calculated, can hide a weak charge-density wave. For the sums over the Fermi surface, the phonons and their coupling were interpolated onto a much denser mesh.", "Our own script gets the gap at 0 K, which is Δ and not 2Δ, from the isotropic transition by Mitrović's fit, the coherence length from that gap, and the penetration depth from λ and the plasma energy, as means over directions for a crystal without defects.", "It's in PBEsol since we don't run r²SCAN's linear response with spin–orbit coupling.", "The remaining notes are on the crystal's structure and ground state.", "A crystal with this formula and space group has been made, but this one began from another, predicted structure, and needn't have the same arrangement of atoms."], "caution": "Some of these results are doubtful; see the notes after them.", "values": {"electron_phonon_coupling_lambda": 0.89, "three_lowest_branches_share_of_lambda_percent": 39, "most_strongly_coupled_share_of_the_zone_that_gives_half_of_lambda_percent": 42, "superconducting_temperature_K": 5.3, "superconducting_temperature_at_other_mu_star_K": {"0.10": 6.5, "0.16": 4.1}, "superconducting_temperature_anisotropic_K": 5.4, "superconducting_temperature_by_mcmillans_formula_K": 5.4, "superconducting_temperature_by_allen_and_dynes_formula_K": 5.7, "superconducting_gap_meV": 0.85, "gap_spread_percent": 26, "london_penetration_depth_nm": 61, "coherence_length_nm": 48, "sommerfeld_coefficient_with_phonon_enhancement_mJ_per_K2_per_mol_of_formula_units": 5.3, "states_of_both_spins_at_fermi_level_per_eV_per_atom": 1.19, "plasma_energy_eV": 4.4, "root_mean_square_fermi_speed_1e6_m_per_s": 0.37, "coupling_weighted_logarithmic_mean_phonon_energy_meV": 9.8, "coupling_weighted_root_mean_square_phonon_energy_meV": 11, "lambda_times_mean_square_phonon_energy_meV2": 110, "phonon_energy_below_which_half_of_lambda_lies_meV": 11, "highest_phonon_energy_meV": 16}, "measured": ["Measured on Hf (hex, P63/mmc): Sommerfeld coefficient 2.16 mJ/(K²·mol of atoms).", "Measured on Hf (phase not stated): Sommerfeld coefficient 2.15 mJ/(K²·mol of atoms) (normal state, high-purity sample, low-temperature calorimetry).", "Measured on Hf (hcp, P63/mmc): electron–phonon coupling constant 0.41 (by McMillan's formula, from Tc and Debye temperature with mu* = 0.17).", "Measured on Hf (hexagonal, P63/mmc): superconducting temperature 0.13 K."], "structure": {"cell": {"a": 3.193, "c": 10.196}, "sites": [["Hf", "2a", 0, 0, 0], ["Hf", "2c", "1/3", "2/3", 0.25]], "relaxed_in": "r²SCAN", "starting_structure": "a calculated one from the Alexandria database"}, "ground_state": {"method": "r²SCAN", "program": "dft", "energy_above_hull_meV_per_atom": 55, "magnetic_order": "none"}, "notes_on_the_results": {"notes": ["The values aren't for the structure given, but for the one to which it relaxes again in PBEsol without spin–orbit coupling, where its volume is 3.4% smaller.", "The anisotropic transition temperature is from equations that let the gap vary over the Fermi surface, and follow the density of states away from the Fermi level. At a quarter of that temperature, the middle 90% of the states at the Fermi level have gaps of 0.74 to 0.96 meV, a spread of 26% of their mean.", "With an eighth of the points on the mesh for the Fermi surface, λ comes out within 1%, and the transition within 0.1 K. The full mesh's density of states is within 3% of the converged one. The phonons' own mesh wasn't refined.", "The remaining notes are on the crystal's structure and ground state.", "Another structure of this formula, a measured one (COD 1539076) in space group P6_3/mmc too but with its atoms arranged differently, lies 55 meV per atom below the crystal."]}, "run_times": {"this_property": ["PBEsol single point (4 atoms, 147 k-points): 4 s on 4 vCPUs (AMD EPYC).", "PBEsol relaxation, 2 runs (4 atoms): 10 s (576 k-points, 5 steps) and 26 s (3,087 k-points, 4 steps) on 4 vCPUs (AMD EPYC).", "PBEsol+SOC DFPT electron–phonon coupling with its ground state, Boltzmann resistivity and Eliashberg equations (4 atoms, 864 k-points, 32-point q-mesh, 10,976-point fine k- and q-mesh): 27 min on 60 vCPUs (Intel Xeon).", "Together these used 27 vCPU-hours."]}}